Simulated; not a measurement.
{"formula": "Ra2AmSnO6", "space_group": "Fm-3m", "property": "relaxed structure and formation energy", "method": {"name": "r²SCAN", "program": "dft", "known_error": "On compounds of Pa to Cm in our tests, with or without rVV10, it missed over 50 measured formation enthalpies by 0.07 to 0.08 eV per atom and 147 volumes by 2.2% on average."}, "notes": ["DFT took every step of the relaxation. No distortion of lower symmetry was looked for, except any that an order of spins or orbitals brings, so the crystal may be unstable against one.", "The values with spin–orbit coupling rest on a further run, with no atom moved and the spins started along c. All the others leave it out. With Pa to Cm we haven't tested the coupling's effect on the formation energy against measurement, and it can differ much between functionals and between programs.", "The hull is built from a list of measured and predicted phases of these elements, in the same method. Most of those were relaxed by a learned potential and then loosely by DFT, which in a few left the potential's cell as it was.", "In our tests the cohesive energies of Th to Cm missed by up to 1 eV per atom.", "The density takes Am's mass number as 243.", "Nearly all the compounds of Am and Ra from which the hull is built are copies of like elements' compounds, so a missing competing phase is likelier than usual.", "A partly filled 5f shell has several states in r²SCAN, and a calculation can end in one that is up to 0.1 eV per atom above the lowest, with another gap and another ranking of the magnetic orders. In our tests against measurement, r²SCAN bound trivalent americium too weakly, by about 0.8 eV for each Am atom, and tetravalent by 0.4. So it can make americium divalent where it really isn't.", "The moments on americium are the spins alone, without the orbital moment, which opposes the spin and is usually as large or larger. The real moments on americium, and their order, may be quite different, or they may vanish.", "Radium and americium have no stable isotopes, so this crystal is radioactive.", "r²SCAN can choose the wrong magnetic order, or give one to a crystal that really has none."], "structure": {"cell": {"a": 8.61}, "sites": [["Ra", "8c", 0.25, 0.25, 0.25], ["Am", "4a", 0, 0, 0], ["Sn", "4b", 0.5, 0.5, 0.5], ["O", "24e", 0.2578, 0, 0]], "relaxed_in": "r²SCAN", "before_relaxation": {"source": "a guess, made by putting other elements into another crystal's structure, with its cell estimated from like compounds, by learned potentials and a fit to DFT's volumes", "space_group": "Fm-3m", "cell": {"a": 8.619}, "sites": [["Ra", "8c", 0.25, 0.25, 0.25], ["Am", "4a", 0, 0, 0], ["Sn", "4b", 0.5, 0.5, 0.5], ["O", "24e", 0.2575, 0, 0]]}}, "values": {"formation_energy_eV_per_atom": -2.714, "energy_above_hull_meV_per_atom": 0, "cohesive_energy_eV_per_atom": 5.27, "band_gap_eV": 0.62, "gap_is_direct": false, "least_direct_gap_eV": 0.87, "density_g_per_cm3": 9.47, "volume_Å3_per_atom": 15.96, "magnetic_order": "ferromagnetic", "kind_of_order_is_decided_in_this_method": true, "net_moment_μB_per_formula_unit": 5.0, "formation_energy_with_spin_orbit_eV_per_atom": -2.751, "band_gap_with_spin_orbit_eV": 0.61, "dimensions_of_bonding": 3, "is_polar": false, "nearest_neighbours_Å": {"Sn–O": 2.09, "Am–O": 2.22, "Ra–O": 3.04}, "neighbours": {"Ra": "12 O at 3.04 Å [RaO₁₂ cuboctahedron]", "Am": "6 O at 2.22 Å [AmO₆ octahedron]", "Sn": "6 O at 2.09 Å [SnO₆ octahedron]", "O": "1 Sn at 2.09 Å, 1 Am at 2.22 Å and 4 Ra at 3.04 Å"}, "shortest_distances_of_other_pairs_Å": {"Ra–Am": 3.73, "Ra–Sn": 3.73}, "lowest_mixture_of_other_formulas": [{"formula": "RaAmO3", "space_group": "R-3c", "share_of_atoms": 0.5, "formation_energy_eV_per_atom": -3.024, "structure_is_by_analogy": true}, {"formula": "RaSnO3", "space_group": "Pm-3m", "share_of_atoms": 0.5, "formation_energy_eV_per_atom": -2.365, "structure_is_by_analogy": true}], "energy_above_that_mixture_meV_per_atom": -19}, "notes_on_the_results": {"notes": ["Through its 12 O, Ra shares faces with 6 Ra, 4 Am and 4 Sn, and corners with 12 Ra. Through its 6 O, Am shares faces with 8 Ra, and corners with 6 Sn. Through its 6 O, Sn shares faces with 8 Ra, and corners with 6 Am.", "The formation energy is relative to bcc Ra, distorted double hcp Am (antiferromagnetic in r²SCAN, unlike the real metal), grey Sn and O₂ molecules.", "No other structure of this formula was found to lie lower.", "The relaxed crystal is itself among the listed phases, one built by analogy with a form of Ba₂CeSnO₆.", "A distortion to a lower symmetry strains the crystal by up to 0.8% and shifts atoms by up to 0.04 Å, which is averaged out in the structure that is given. Before that averaging, Am has 6 O (4 at 2.19 and 2 at 2.28 Å).", "The band gap is indirect, from Γ to a point near k = (0.58, 0.54, 0). Both edges of the gap belong to the majority spin. The least direct gap within one spin lies at a point near k = (0.39, 0.39, 0). r²SCAN puts the filled 5f levels of americium too high and the empty ones too low, so the real gap may be much wider than r²SCAN's, as it was by 1.5 to 2 eV in our tests of three dioxides. Here k is in the reciprocal axes of the conventional cell."]}, "run_times": {"relaxation_and_ground_state": ["r²SCAN single point, 18 runs (spin-polarised): from 8 s (10 atoms, 4×4×4 k-mesh, light settings) to 51 s (10 atoms, 6×6×6 k-mesh) on 4 vCPUs (Intel Xeon), summing to 7.4 min.", "r²SCAN single point, 2 runs (spin-polarised): 35 s (20 atoms, 108 k-points) and 58 s (40 atoms, 64 k-points, light settings) on 16 vCPUs (Intel Xeon).", "r²SCAN relaxation, 2 runs (10 atoms, spin-polarised): 23 s (6×6×6 k-mesh, 4 steps) and 60 s (5×5×5 k-mesh, 8 steps) on 16 vCPUs (Intel Xeon).", "r²SCAN single point with band energies (10 atoms, 6×6×6 k-mesh, bands at 96 k-points, spin-polarised): 20 s on 16 vCPUs (Intel Xeon).", "r²SCAN single point with band energies, 3 runs (10 atoms, spin-polarised): from 29 s (75 k-points, bands at 16 k-points) to 59 s (6×6×6 k-mesh, bands at 20 k-points) on 4 vCPUs (Intel Xeon), summing to 2.4 min.", "r²SCAN+SOC single point with band energies (10 atoms, 75 k-points, bands at 16 k-points): 73 s on 16 vCPUs (Intel Xeon).", "Together these used 1.8 vCPU-hours."]}}